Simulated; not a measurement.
{"formula": "CsPbRuBr6", "space_group": "C2", "property": "magnetic ground state among collinear orders", "method": {"name": "r²SCAN+rVV10", "program": "dft", "known_error": "On insulators without a U in our tests, it told rightly whether a magnet has a net moment or is an antiferromagnet in 124 of 135, missed measured ordered moments by 0.4 μB on average, and gave an order to 9 of 22 that really have none. Its competing phases and elements may have used any of our builds. Put on one zero, their energies agreed within 0.13 meV per atom in nine of ten, but about one magnetic run in fifty ended in another state."}, "notes": ["The moments are spins alone, and a site's is that within a sphere whose radius is about 0.4 of its atom's shortest bond. That holds only a third to three quarters of a 4d or 5d ion's spin.", "A label such as Br3 counts that element's sites, in the structure's order.", "The values with spin–orbit coupling rest on a further run, with no atom moved and the spins started along c. All the others leave it out.", "Without a U, the gap in r²SCAN+rVV10 of a compound with moments on an open d shell can be several times too narrow.", "The magnetic orders were compared without spin–orbit coupling, which is strong on Ru, and can change which is lowest."], "caution": "Some of these results are doubtful; see the notes after them.", "structure": {"cell": {"a": 16.739, "b": 11.166, "c": 7.573, "beta": 114.75}, "sites": [["Cs", "2a", 0, 0, 0], ["Cs", "2b", 0, 0.4486, 0.5], ["Pb", "4c", 0.2473, 0.6728, 0.1661], ["Ru", "4c", 0.2207, 0.3074, 0.2794], ["Br", "4c", 0.1082, 0.2624, 0.9339], ["Br", "4c", 0.1257, 0.1949, 0.4166], ["Br", "4c", 0.133, 0.4943, 0.2473], ["Br", "4c", 0.1732, 0.849, 0.3821], ["Br", "4c", 0.1812, 0.9215, 0.8437], ["Br", "4c", 0.2002, 0.6205, 0.7315]], "relaxed_in": "r²SCAN+rVV10", "starting_structure": "a calculated one from the Alexandria database"}, "values": {"magnetic_order": "ferromagnetic", "kind_of_order_is_decided_in_this_method": false, "net_moment_μB_per_formula_unit": 1.0, "magnetisation_T": 0.036, "site_moments_μB": {"Ru": 0.73, "Br3": 0.03, "Br4": 0.04, "Br6": 0.03}, "with_spin_orbit": {"sizes_of_spin_moments_μB": {"Ru": 0.72}, "net_spin_moment_μB_per_formula_unit": 0.99}, "without_it_on_the_same_k_points": {"sizes_of_spin_moments_μB": {"Ru": 0.73}, "net_spin_moment_μB_per_formula_unit": 1.0}, "list_of_orders_from_another_structure_or_filling": [{"order": "spins opposed in 2/3 of the Ru–Ru pairs at 7.21 Å and half at 7.72 Å", "energy_meV_per_magnetic_atom": -48}, {"order": "spins opposed in 2/3 of the Ru–Ru pairs at 7.21 Å and none at 7.72 Å", "energy_meV_per_magnetic_atom": -39}, {"order": "spins opposed in 2/3 of the Ru–Ru pairs at 7.21 Å and all at 7.72 Å", "energy_meV_per_magnetic_atom": -39}, {"order": "spins opposed in none of the Ru–Ru pairs at 7.21 Å and all at 7.72 Å", "energy_meV_per_magnetic_atom": -0.6}, {"order": "parallel spins", "energy_meV_per_magnetic_atom": 0}]}, "ground_state": {"method": "r²SCAN+rVV10", "program": "dft", "energy_above_hull_meV_per_atom": 74}, "notes_on_the_results": {"notes": ["By their coarse meshes of k-points, the list's energies can be several meV off.", "The crystal's relaxation began in space group P312 with 9 atoms in the primitive cell, and didn't keep that symmetry.", "The magnetic order is undecided, since an order that lay near or below parallel spins in rougher runs has no final run on this structure. The values are for the lowest that has one.", "This is the lowest state found from six collinear starts. The list's distances and energies, per Ru, are from rougher runs with fewer k-points, on the structure to which parallel spins first relaxed. With the two compared states relaxed and with the full k-points, the best other state lies 1.2 meV per Ru higher. The list leaves out the state without moments, which lies at +117.", "Parallel spins gain 315 meV per Ru by a distortion that changes the crystal's symmetry, to which an opposed order led.", "Another order, which lay 39 meV per Ru below parallel spins in the rougher runs, has no final run on this state's structure. So their lead may be smaller.", "The list is from before parallel spins gained 315 meV per Ru, so its differences hold much of that gain, and aren't couplings of the spins."]}}